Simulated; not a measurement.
{"formula": "RhPS", "space_group": "Pca2_1", "property": "surface energy and band edges", "of": {"face": "(0 0 1)", "terminations": ["P, with Rh at 0.64 Å beneath it as cut", "S, with Rh at 0.59 Å beneath it as cut"]}, "method": {"name": "r²SCAN on a slab, with HSE06 for the band edges that are marked so", "program": "dft", "known_error": "In our tests on ten faces, ionisation energies were on average 0.4 eV off in HSE06 and 0.8 in r²SCAN, and up to 1.1 and 1.7 too low (MgO), and seven faces' affinities 0.3 and 0.4 eV off on average, and up to 0.9 and 1.2; the surface energy is untested."}, "notes": ["The band edges given are the crystal's own.", "The surface stress is rough: in our test on one face of a metal, it went from 0.8 to 1.9 N/m with the mesh and the thickness.", "The cut breaks 6.2 Rh–P (2.34 Å) and 6.2 Rh–S (2.42 Å) bonds per nm², for the two new faces together.", "The slab's two sides differ, so its energy and stress are their means, and any pair of numbers is in the order of the terminations.", "The slab is bare and stoichiometric. A learned potential (PET-OMat) chose its cut and starting positions, from which r²SCAN relaxed it, with its middle held. A reconstruction may have been missed.", "The remaining notes are on the crystal's structure and ground state.", "The gap in r²SCAN is typically 20 to 30% too narrow, by our tests."], "caution": "Some of these results are doubtful; see the notes after them.", "structure": {"cell": {"a": 5.661, "b": 5.698, "c": 5.641}, "sites": [["Rh", "4a", 0.0091, 0.2408, 0], ["P", "4a", 0.1094, 0.1342, 0.387], ["S", "4a", 0.1096, 0.6431, 0.1043]], "relaxed_in": "r²SCAN", "starting_structure": "a calculated one from the Open Quantum Materials Database", "slab": {"atoms": 36, "thickness_A": 16.9, "surface_cell": {"a": 5.66, "b": 5.7, "gamma": 90.0}}}, "values": {"mean_surface_energy_J_per_m2": 1.44, "ionisation_energy_eV": [6.14, 5.72], "electron_affinity_eV": [4.51, 4.09], "ionisation_energy_hse06_eV": [6.68, 5.83], "electron_affinity_hse06_eV": [4.48, 3.63], "work_function_eV": [5.32, 4.9], "mean_tensile_surface_stress_averaged_over_directions_N_per_m": 0.3, "outer_atoms_move_out_from_slab_middle_A": [{"P": -0.09}, {"S": 0.02}]}, "ground_state": {"method": "r²SCAN", "program": "dft", "energy_above_hull_meV_per_atom": 0, "magnetic_order": "none"}, "notes_on_the_results": {"notes": ["The slab has no gap, because its faces have states of their own or charge passes between them. Moments or a larger reconstruction could open a gap and lower the energy.", "The band edges in HSE06 rest on its gap for the crystal, of 2.19 eV. In our tests on eight semiconductors of Ru or Ir, HSE06's gaps were 0.3 eV wider than measured on average, and r²SCAN's were the nearer in six.", "HSE06 was run on a mesh that is coarse for a slab with no gap, so its band edges are less sure."]}, "run_times": {"this_property": ["The learned potential PET-OMat, first guess at the structure, which DFT may not use (12 atoms): 8 s on 4 vCPUs (Intel Xeon).", "The learned potential PET-OMat, screening and relaxations of candidate slabs, 3 runs (at most 128 atoms): from 52 s (1 face) to 6.5 min (12 faces) on 16 vCPUs (AMD EPYC), summing to 8.9 min.", "r²SCAN relaxation in a fixed cell, 7 runs (cell with vacuum): from 7 s (24 atoms, 9 k-points, 5 steps) to 64 s (36 atoms, 49 k-points, 6 steps) on 16 vCPUs (Intel Xeon), summing to 3.0 min.", "r²SCAN single point, 9 runs: from 5 s (12 atoms, 80 k-points) to 23 s (36 atoms, 16 k-points, cell with vacuum) on 4 vCPUs (AMD EPYC), summing to 1.7 min.", "r²SCAN single point, 6 runs: from 18 s (36 atoms, 16 k-points, cell with vacuum) to 1.7 min (36 atoms, 100 k-points, cell with vacuum) on 16 vCPUs (Intel Xeon), summing to 4.8 min.", "r²SCAN single point with band energies, 2 runs (36 atoms, cell with vacuum): 45 s (16 k-points, bands at 28 k-points) and 83 s (25 k-points, bands at 38 k-points) on 16 vCPUs (Intel Xeon).", "r²SCAN single point with band energies, 2 runs (12 atoms, bands at 1 k-point): 4 s (36 k-points) and 5 s (54 k-points) on 4 vCPUs (AMD EPYC).", "HSE06 single point with band energies (12 atoms, 54 k-points, bands at 8 k-points): 24 s on 16 vCPUs (Intel Xeon).", "HSE06 single point, 3 runs (24 atoms, cell with vacuum): from 25 s (9 k-points) to 54 s (16 k-points) on 16 vCPUs (Intel Xeon), summing to 2.0 min.", "Together these used 5.8 vCPU-hours.", "These runs were for 3 cuts of its faces together."]}}